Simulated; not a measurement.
{"material": "amorphous Sc₂Zr₂O₇ on monolayer WSe₂", "family": "amorphous insulators on monolayer channels", "design": {"channel": "WSe2", "host": "Sc", "guest": "Zr", "share": 0.5, "nitrogen": 0}, "what": "one cell of amorphous Sc₂Zr₂O₇", "formula": "Sc18Zr18O63", "method": "Quenched from the melt with the learned potential PET-MAD, which also gave the vibrations, and relaxed with its cell in r²SCAN (our DFT code). The gap with vibrations is from one snapshot, so its difference from the gap at rest is noisy. A gap is at Γ. It passes over one filled level for every 20 anions, and up to as many empty ones that are spread over fewer than ten atoms. The optical permittivity is from r²SCAN in VASP.", "check_against_measurements": {"summary": "This method failed its check, against 20 barriers for holes by photoemission on MoS₂ and WS₂ of one or more layers. A change of insulator was 1.31 eV off (root mean square), where 0.5 was allowed and predicting no change gives 1.28. The values were 1.0 eV off, and the worst, one each of TiO₂ and ZnO, 2.5 eV. Three changes of channel on silica were 0.95 eV off, against 0.57. Six conduction edges by internal photoemission were from 0.4 eV too low to 1.4 eV too high. These figures are from before hydrogen was tethered to the anions in the melt. The channel's gap, which the barrier for electrons subtracts, is unchecked, as are the density, the permittivity and the bonds.", "properties": {}}, "caveats": ["By our own rule, a cell is partly crystallised if its cations' strongest Bragg peak is over half a perfect crystal's. Glassy ones have 0.15 to 0.4 of it, and some lie between.", "The hybrid's gaps of these glasses can miss those of real films by about 2 eV either way. Silica's is 9.9 eV against a measured 8.9 (Afanas'ev and Stesmans, 2000)."], "quench_ps": 14.1, "partly_crystallised": true, "density_g_cm3": 4.498, "optical_permittivity_zz": 4.384, "gap_ev": {"r2scan": 4.214, "hse06": 5.307, "dielectric_dependent_pbe0": 5.727, "dielectric_dependent_pbe0_with_vibrations": 5.748}, "cations": {"Sc": {"anions_around": 5.889, "median_bond_angstrom": 2.123}, "Zr": {"anions_around": 6.556, "median_bond_angstrom": 2.148}}, "largest_force_left_ev_angstrom": 0.02, "structure_from_learned_potential": {"lattice_angstrom": [[10.848, 0.0, 0.0], [0.0, 10.848, 0.0], [0.0, 0.0, 10.848]], "sites_fractional": [["Sc", 0.9565, 0.0905, 0.4051], ["Sc", 0.5065, 0.5197, 0.914], ["Sc", 0.9257, 0.414, 0.9695], ["Zr", 0.7505, 0.8914, 0.2508], ["Zr", 0.197, 0.5462, 0.9909], ["O", 0.3717, 0.579, 0.0484], ["O", 0.2809, 0.0398, 0.6236], ["Sc", 0.6564, 0.7567, 0.6909], ["O", 0.1109, 0.2119, 0.422], ["O", 0.2732, 0.1608, 0.9162], ["O", 0.5724, 0.9515, 0.299], ["O", 0.1066, 0.9804, 0.9616], ["O", 0.8306, 0.0526, 0.7918], ["Sc", 0.2312, 0.226, 0.5682], ["O", 0.4527, 0.418, 0.4878], ["O", 0.3935, 0.2373, 0.6875], ["O", 0.1272, 0.694, 0.4387], ["O", 0.8608, 0.5573, 0.0641], ["Zr", 0.069, 0.3543, 0.2888], ["O", 0.9637, 0.1647, 0.9573], ["Zr", 0.7945, 0.3513, 0.4451], ["O", 0.1354, 0.5362, 0.1641], ["Sc", 0.8893, 0.9771, 0.9521], ["O", 0.0318, 0.5624, 0.8884], ["Zr", 0.74, 0.0296, 0.616], ["O", 0.4781, 0.49, 0.255], ["Zr", 0.0312, 0.717, 0.7836], ["Zr", 0.1297, 0.1816, 0.0507], ["O", 0.2837, 0.0497, 0.1337], ["O", 0.1112, 0.1762, 0.7203], ["O", 0.8861, 0.2518, 0.3156], ["O", 0.4899, 0.2293, 0.2272], ["O", 0.3351, 0.527, 0.8244], ["O", 0.8194, 0.0186, 0.1287], ["O", 0.192, 0.6596, 0.663], ["Zr", 0.5448, 0.9035, 0.9407], ["Zr", 0.2474, 0.8815, 0.0502], ["O", 0.1054, 0.8816, 0.7013], ["O", 0.9552, 0.5113, 0.3235], ["O", 0.9991, 0.3267, 0.1167], ["Zr", 0.4871, 0.659, 0.1675], ["O", 0.543, 0.0879, 0.9675], ["O", 0.9614, 0.6218, 0.6429], ["O", 0.7879, 0.8607, 0.6252], ["Sc", 0.7764, 0.6859, 0.9643], ["Sc", 0.8259, 0.4991, 0.6883], ["Zr", 0.4829, 0.8378, 0.4331], ["O", 0.6173, 0.1684, 0.7162], ["Sc", 0.7925, 0.5856, 0.2302], ["O", 0.5879, 0.7079, 0.5295], ["O", 0.0901, 0.9674, 0.4308], ["Sc", 0.9325, 0.2009, 0.7476], ["O", 0.7577, 0.637, 0.7917], ["O", 0.6491, 0.2322, 0.4733], ["O", 0.4239, 0.6933, 0.3441], ["O", 0.6194, 0.6019, 0.0435], ["O", 0.5137, 0.71, 0.8306], ["Zr", 0.0605, 0.6716, 0.2698], ["Zr", 0.186, 0.0257, 0.7923], ["Zr", 0.1963, 0.8496, 0.5267], ["O", 0.0548, 0.1086, 0.2107], ["O", 0.1638, 0.7935, 0.175], ["O", 0.8775, 0.154, 0.5699], ["O", 0.2004, 0.4401, 0.3996], ["O", 0.3562, 0.928, 0.8392], ["Sc", 0.8579, 0.1994, 0.132], ["Zr", 0.4585, 0.0499, 0.6932], ["Sc", 0.2939, 0.3363, 0.8185], ["O", 0.8007, 0.9851, 0.3989], ["O", 0.6906, 0.4629, 0.5671], ["O", 0.5999, 0.4124, 0.7884], ["O", 0.5477, 0.0073, 0.5362], ["O", 0.2359, 0.2867, 0.1966], ["O", 0.9225, 0.8026, 0.9074], ["O", 0.1625, 0.3668, 0.9502], ["O", 0.6562, 0.7165, 0.2643], ["O", 0.4303, 0.8273, 0.0721], ["O", 0.7057, 0.463, 0.3305], ["Sc", 0.4157, 0.1842, 0.0642], ["Sc", 0.2169, 0.0716, 0.3195], ["Sc", 0.5344, 0.1245, 0.3726], ["Zr", 0.1061, 0.5191, 0.5558], ["O", 0.1956, 0.3926, 0.6534], ["O", 0.9419, 0.4064, 0.5525], ["O", 0.5954, 0.9286, 0.7593], ["O", 0.2056, 0.7361, 0.9085], ["O", 0.4581, 0.3303, 0.9568], ["O", 0.7042, 0.8536, 0.0126], ["Sc", 0.6313, 0.26, 0.8919], ["Sc", 0.5565, 0.3324, 0.6228], ["O", 0.8935, 0.754, 0.244], ["Sc", 0.5629, 0.552, 0.4239], ["O", 0.3177, 0.923, 0.395], ["Zr", 0.37, 0.361, 0.3212], ["Zr", 0.3378, 0.7196, 0.7691], ["O", 0.8647, 0.3608, 0.8014], ["O", 0.7557, 0.3006, 0.0223], ["O", 0.3562, 0.1855, 0.4193], ["O", 0.3744, 0.8139, 0.606]]}, "structure_after_r2scan": {"lattice_angstrom": [[11.011, -0.103, -0.057], [-0.103, 10.597, 0.169], [-0.057, 0.169, 10.947]], "sites_fractional": [["Sc", 0.9608, 0.0848, 0.4113], ["Sc", 0.5027, 0.5098, 0.9074], ["Sc", 0.9068, 0.4031, 0.9851], ["Zr", 0.7494, 0.8839, 0.2244], ["Zr", 0.1942, 0.5421, 0.0042], ["O", 0.369, 0.5674, 0.0529], ["O", 0.2656, 0.0373, 0.6258], ["Sc", 0.6448, 0.7645, 0.6867], ["O", 0.1162, 0.1978, 0.4141], ["O", 0.2808, 0.1643, 0.9076], ["O", 0.5807, 0.9368, 0.311], ["O", 0.1109, 0.9756, 0.9654], ["O", 0.8199, 0.0844, 0.7895], ["Sc", 0.2391, 0.2592, 0.5406], ["O", 0.4628, 0.4091, 0.4741], ["O", 0.3811, 0.2469, 0.6765], ["O", 0.1383, 0.6956, 0.4475], ["O", 0.8501, 0.5506, 0.0776], ["Zr", 0.0813, 0.3566, 0.2858], ["O", 0.0162, 0.165, 0.8982], ["Zr", 0.8026, 0.3344, 0.463], ["O", 0.1213, 0.5427, 0.1733], ["Sc", 0.913, 0.9934, 0.9286], ["O", 0.0229, 0.5568, 0.9028], ["Zr", 0.7203, 0.0532, 0.6323], ["O", 0.4988, 0.4849, 0.2481], ["Zr", 0.0234, 0.7167, 0.7979], ["Zr", 0.1393, 0.183, 0.0492], ["O", 0.2852, 0.0545, 0.1314], ["O", 0.1248, 0.21, 0.6977], ["O", 0.909, 0.2678, 0.3276], ["O", 0.4955, 0.2194, 0.2245], ["O", 0.3308, 0.5259, 0.8203], ["O", 0.833, 0.0021, 0.0866], ["O", 0.172, 0.6817, 0.6735], ["Zr", 0.5405, 0.8975, 0.9392], ["Zr", 0.2516, 0.884, 0.047], ["O", 0.0831, 0.9, 0.7166], ["O", 0.981, 0.5179, 0.3644], ["O", 0.0031, 0.311, 0.1114], ["Zr", 0.501, 0.6542, 0.1567], ["O", 0.5525, 0.08, 0.9737], ["O", 0.946, 0.6244, 0.6555], ["O", 0.76, 0.8823, 0.5992], ["Sc", 0.7678, 0.6821, 0.9722], ["Sc", 0.7977, 0.499, 0.704], ["Zr", 0.4716, 0.8298, 0.4379], ["O", 0.5947, 0.1733, 0.7248], ["Sc", 0.8141, 0.5768, 0.2502], ["O", 0.5764, 0.6974, 0.5333], ["O", 0.0815, 0.9501, 0.429], ["Sc", 0.9421, 0.2312, 0.7268], ["O", 0.7474, 0.6502, 0.7952], ["O", 0.6549, 0.2134, 0.4897], ["O", 0.4371, 0.6922, 0.3296], ["O", 0.6141, 0.5862, 0.0279], ["O", 0.5066, 0.7142, 0.8313], ["Zr", 0.0702, 0.6906, 0.2805], ["Zr", 0.1708, 0.0517, 0.7936], ["Zr", 0.1901, 0.8593, 0.55], ["O", 0.0542, 0.1003, 0.2048], ["O", 0.1761, 0.8074, 0.1871], ["O", 0.8749, 0.1518, 0.5614], ["O", 0.2201, 0.4145, 0.3974], ["O", 0.3517, 0.9282, 0.8427], ["Sc", 0.866, 0.1696, 0.1659], ["Zr", 0.4403, 0.0489, 0.6931], ["Sc", 0.2655, 0.3431, 0.7944], ["O", 0.8096, 0.0377, 0.3139], ["O", 0.6931, 0.4575, 0.5614], ["O", 0.6088, 0.4217, 0.7811], ["O", 0.5277, 0.0083, 0.5409], ["O", 0.2395, 0.293, 0.1871], ["O", 0.9077, 0.807, 0.9068], ["O", 0.1745, 0.366, 0.9517], ["O", 0.6716, 0.6921, 0.264], ["O", 0.4254, 0.8215, 0.0686], ["O", 0.7227, 0.4452, 0.3357], ["Sc", 0.4287, 0.1803, 0.0577], ["Sc", 0.216, 0.0599, 0.3178], ["Sc", 0.5395, 0.1155, 0.3734], ["Zr", 0.0772, 0.5386, 0.5565], ["O", 0.1924, 0.4241, 0.6364], ["O", 0.9315, 0.3919, 0.5917], ["O", 0.5934, 0.9345, 0.7619], ["O", 0.1997, 0.7305, 0.9184], ["O", 0.4911, 0.3255, 0.962], ["O", 0.675, 0.8299, 0.0471], ["Sc", 0.6526, 0.2563, 0.8929], ["Sc", 0.5498, 0.3358, 0.6246], ["O", 0.901, 0.7608, 0.2522], ["Sc", 0.5786, 0.5482, 0.4128], ["O", 0.3101, 0.9169, 0.4042], ["Zr", 0.3812, 0.3546, 0.3076], ["Zr", 0.3308, 0.7192, 0.7776], ["O", 0.8394, 0.3551, 0.8178], ["O", 0.7726, 0.2705, 0.037], ["O", 0.3584, 0.1793, 0.4092], ["O", 0.3705, 0.811, 0.6151]]}, "run_times": ["r²SCAN and HSE06 on the channel in our DFT code, 2 runs (3 to 12 atoms): 24 to 45 s each on 16 vCPUs (AMD EPYC, Intel Xeon).", "melt, quench and vibrations of the glass with PET-MAD, 6 runs (99 atoms): 992 to 1,340 s each on 4 vCPUs (Intel Xeon).", "r²SCAN relaxation of the glass in our DFT code, 6 runs (99 atoms): 78 to 622 s each on 16 vCPUs (AMD EPYC, Intel Xeon).", "levels of the glass in our DFT code, once with HSE06 and twice with dielectric-dependent PBE0, 6 runs (99 atoms): 232 to 508 s each on 16 vCPUs (AMD EPYC, Intel Xeon).", "melt and quench of the film with PET-MAD, 16 runs (133 atoms): 1,274 to 2,651 s each on 4 vCPUs (AMD EPYC, Intel Xeon).", "relaxation of the sheet on the film with PET-MAD and D3, 16 runs (169 atoms): 392 to 756 s each on 4 vCPUs (AMD EPYC, Intel Xeon).", "r²SCAN+rVV10 relaxation of the stack in our DFT code, 16 runs (169 atoms): 79 to 287 s each on 16 vCPUs (AMD EPYC, Intel Xeon)."]}